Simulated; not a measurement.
{"subject": "Diffusion of Al along the Σ27 (115)[1-10] symmetric tilt boundary of Cu (fcc)", "series": ["Solutes and the host's own atoms diffusing along the Σ27 (115)[1-10] symmetric tilt boundary of Cu (fcc), in which the moving element changes", "Diffusion of Al along grain boundaries of Cu (fcc), in which the boundary changes", "Diffusion of Al along the Σ27 (115)[1-10] symmetric tilt boundary of metals, in which the host changes"], "method": "Plane-wave PAW r²SCAN, at a cutoff of 450 eV, with no spin–orbit coupling, zero-point energy, tunnelling or entropy. The periodic cell has 216 sites and one defect, 7.6 Å from its images. Its size is fixed, as are the atoms at its second boundary, 12.5 Å away. The perfect crystal's cell has 108 sites, and meshes that are about as dense. A learned potential proposed the defect's forms and the hops between them, some of several atoms at once, within about 4.5 Å of the boundary. An optimiser of ours then relaxed on r²SCAN's forces the forms that might be lowest, and the forms and saddles of the lowest routes, aiming at 0.03 eV/Å, on 3 k-points and with a Gaussian smearing of 0.25 eV. Those runs had no spin. It passed by those of the host's hops that the potential, corrected by the case's DFT results, put about 0.3 eV or more under their route's top. Hops in which atoms pass from site to site in a ring round the cell were left out. Each relaxed hop was traced from end to end, in steps that move no atom by more than about 1 Å, so a short one may have no points but its ends and its top. No frequencies were calculated. Each energy is a single point on 24 k-points, with a search for lower electronic states, extrapolated from a smearing of 0.15 eV. There the program solves a few k-points and interpolates to the rest, and the search's trials take a coarser mesh. The other methods are such single points on r²SCAN's deciding structures, on 24 k-points, scaled to their own volume of Cu: PBEsol (360 eV, lengths × 0.9964) and RPBE (360 eV, lengths × 1.0269). Lengths, charges and moments are r²SCAN's. A route is a chain of hops that carries Al on without end, at least partly along the named direction, and its migration barrier is its highest point over that defect's lowest form. A guest and its vacancy or extra atom travel together, within about half the cell's width, so routes on which they part are left out. Each activation energy counts from the lowest state in its own cell, so where the boundary binds the mover it can have a higher one than the crystal and still carry more. An activation energy adds the cost of forming that defect from the lowest state of Al in the same cell, with the host's atoms taken from or given to the perfect crystal.", "known_errors": "In random cases without a gap, a second search, twice as hard and on another potential, changed the easiest direction's value by 0.03 eV on average (2% of the mean value), and by over 0.1 eV in 4 of 32, and the other direction's by 0.02 eV on average (1% of the mean value), and by over 0.1 eV in 3 of 32. In tests, mostly of metals' grain boundaries, a new search in a cell of about twice the area changed the easiest direction's value by 0.15 eV on average (8% of the mean value), and by over 0.1 eV in 7 of 12, and the other direction's by 0.13 eV on average (6% of the mean value), and by over 0.1 eV in 3 of 11. One ordered boundary or interface at 0 K isn't a real one, which is more disordered and has many routes.", "lab_check": "This sort missed its lab check, of activation energies in metals. Differences between guests in one metal were off by 0.41 eV, or 148% of their measured size. Differences between metals' self-diffusion were off by 0.50 eV, or 54% of their measured size. Most guests' measurements are of the triple product, which includes segregation, and were compared with the route's top over the guest in the perfect crystal. The median of three of our higher-energy boundaries stood for a polycrystal. Each was taken in its easiest direction, though a real polycrystal needs the harder ones too.", "clean_boundary": {"method": "r²SCAN", "crystal": "fcc", "sigma": 27, "disorientation_deg": 31.59, "energy_J_m2": 0.767, "excess_volume_A": 0.1, "work_of_separation_J_m2": 3.08, "roomiest_hole_radius_A": 1.9, "roomiest_hole_radius_in_the_bulk_A": 1.79, "repeat_in_coincidence_cells": 2, "found_by": "A search of 4,129 trials on interatomic potentials, ranked by the learned PET-MAD, varied the grains' slide, the boundary's number of atoms and its repeat, at the crystal's composition. r²SCAN relaxed the lowest candidates, and this is the lowest of those that ended soundly, or the simplest that ties with it. Another form lies within 3% of its energy."}, "doubts": ["Some of these results are doubtful; see the notes after them."], "in_the_perfect_crystal": [{"defect": "Al on a site", "searched": {"PET-MAD": {"starts": 5, "forms": 1}, "r²SCAN": {"forms": 1}}, "forms": [{"form": "A", "Al": {"neighbours_A": {"Cu": [2.54, 2.54, 2.54, 2.54, 2.54, 2.54, 2.54, 2.55, 2.55, 2.55, 2.55, 2.55]}, "next_atom_beyond_those_A": 3.58, "Voronoi_volume_A3": 11.7, "from_the_nearest_Cu_site_A": 0.0, "Bader_charge_e": 1.75}, "over_the_lowest_form_eV": {"r²SCAN": 0.0}}], "lowest_form_over_the_lowest_state_of_Al_here_eV": {"r²SCAN": 0.0, "PBEsol": 0.0, "RPBE": 0.0}}, {"defect": "Al in place of Cu, with one Cu vacancy", "searched": {"PET-MAD": {"starts": 20, "forms": 8, "paths": 22}, "r²SCAN": {"forms": 8, "paths": 2, "further_tops_looked_at": 5}}, "forms": [{"form": "A", "Al": {"neighbours_A": {"Cu": [2.51, 2.51, 2.51, 2.51, 2.53, 2.53, 2.57, 2.57, 2.57, 2.57, 2.6]}, "next_atom_beyond_those_A": 3.49, "Voronoi_volume_A3": 12.6, "from_the_nearest_Cu_site_A": 0.07, "Bader_charge_e": 1.7}, "emptiest_Cu_site_before_it_was_emptied": {"neighbours_A": {"Cu": [2.53, 2.53, 2.53, 2.53, 2.53, 2.53, 2.53, 2.53, 2.53, 2.53, 2.53, 2.53]}, "next_atom_beyond_those_A": 3.58, "Voronoi_volume_A3": 11.4}, "nearest_atom_to_that_site_now_A": 2.46, "Al_to_that_A": 2.46, "over_the_lowest_form_eV": {"r²SCAN": 0.0}}, {"form": "B", "Al": {"neighbours_A": {"Cu": [2.54, 2.54, 2.54, 2.54, 2.54, 2.54, 2.54, 2.54, 2.55, 2.55, 2.55, 2.55]}, "next_atom_beyond_those_A": 3.58, "Voronoi_volume_A3": 11.6, "from_the_nearest_Cu_site_A": 0.02, "Bader_charge_e": 1.76}, "emptiest_Cu_site_before_it_was_emptied": {"neighbours_A": {"Cu": [2.53, 2.53, 2.53, 2.53, 2.53, 2.53, 2.53, 2.53, 2.53, 2.53, 2.53, 2.53]}, "next_atom_beyond_those_A": 3.58, "Voronoi_volume_A3": 11.4}, "nearest_atom_to_that_site_now_A": 2.49, "Al_to_that_A": 3.56, "over_the_lowest_form_eV": {"r²SCAN": 0.02}}], "lowest_form_over_the_lowest_state_of_Al_here_eV": {"r²SCAN": 1.13, "PBEsol": 1.2, "RPBE": 0.98}, "main_hops": [{"hop": 1, "between_forms": ["A", "A"], "atoms_that_move_A": [["Al", 2.38]], "Al_at_the_top": {"neighbours_A": {"Cu": [2.35, 2.35, 2.35, 2.35, 2.73, 2.73, 2.73, 2.73]}, "next_atom_beyond_those_A": 3.31, "Voronoi_volume_A3": 14.5, "Bader_charge_e": 1.72}, "top_over_its_two_ends_eV": {"r²SCAN": [0.68, 0.68]}, "top_over_the_lowest_form_eV": {"r²SCAN": 0.68}}, {"hop": 2, "between_forms": ["A", "B"], "atoms_that_move_A": [["Cu", 2.46]], "Cu_at_the_top": {"neighbours_A": {"Cu": [2.33, 2.34, 2.35, 2.35, 2.7, 2.72, 2.74], "Al": [2.7]}, "next_atom_beyond_those_A": 3.3, "Voronoi_volume_A3": 14.4, "Bader_charge_e": 0.02}, "top_over_its_two_ends_eV": {"r²SCAN": [0.76, 0.74]}, "top_over_the_lowest_form_eV": {"r²SCAN": 0.76}}], "lowest_route_in_any_direction": {"hops_in_a_repeat": 7, "repeat_A": 2.53, "highest_hop": 2, "migration_barrier_eV": {"r²SCAN": 0.76, "PBEsol": 0.78, "RPBE": 0.65}}}, {"defect": "Al as an interstitial, or on a site beside an interstitial Cu atom", "not_calculated": "The learned potential put this defect's forms, and any routes that it found, over 1 eV above another's."}], "at_the_boundary": [{"defect": "Al on a site", "searched": {"PET-MAD": {"starts": 29, "forms": 13}, "r²SCAN": {"forms": 5}}, "forms": [{"form": "A", "Al": {"height_A": 2.99, "neighbours_A": {"Cu": [2.54, 2.54, 2.6, 2.61, 2.64, 2.65, 2.66, 2.67, 2.68, 2.68, 2.68, 2.74, 2.84]}, "next_atom_beyond_those_A": 3.65, "Voronoi_volume_A3": 12.8, "from_the_nearest_Cu_site_A": 0.02, "Bader_charge_e": 1.47}, "over_the_lowest_form_eV": {"r²SCAN": 0.0}}, {"form": "B", "Al": {"height_A": 1.0, "neighbours_A": {"Cu": [2.52, 2.52, 2.52, 2.54, 2.54, 2.54, 2.54, 2.59, 2.66, 2.66, 2.72, 2.72]}, "next_atom_beyond_those_A": 3.36, "Voronoi_volume_A3": 12.2, "from_the_nearest_Cu_site_A": 0.02, "Bader_charge_e": 1.63}, "over_the_lowest_form_eV": {"r²SCAN": 0.06}}, {"form": "C", "Al": {"height_A": 2.02, "neighbours_A": {"Cu": [2.47, 2.47, 2.5, 2.54, 2.54, 2.54, 2.54, 2.61, 2.61, 2.62, 2.62, 2.84]}, "next_atom_beyond_those_A": 3.4, "Voronoi_volume_A3": 12.0, "from_the_nearest_Cu_site_A": 0.02, "Bader_charge_e": 1.68}, "over_the_lowest_form_eV": {"r²SCAN": 0.1}}], "lowest_form_over_the_lowest_state_of_Al_here_eV": {"r²SCAN": 0.0, "PBEsol": 0.0, "RPBE": 0.0}}, {"defect": "Al in place of Cu, with one Cu vacancy", "searched": {"PET-MAD": {"starts": 292, "forms": 263, "paths": 475}, "r²SCAN": {"forms": 35, "paths": 22, "further_tops_looked_at": 17}}, "forms": [{"form": "A", "Al": {"height_A": 2.96, "neighbours_A": {"Cu": [2.54, 2.54, 2.62, 2.63, 2.64, 2.65, 2.68, 2.68, 2.69, 2.69, 2.7, 2.72, 2.8]}, "next_atom_beyond_those_A": 3.63, "Voronoi_volume_A3": 12.9, "from_the_nearest_Cu_site_A": 0.06, "Bader_charge_e": 1.45}, "emptiest_Cu_site_before_it_was_emptied": {"height_A": 0.72, "neighbours_A": {"Cu": [2.41, 2.41, 2.43, 2.43, 2.53, 2.53, 2.53, 2.53, 2.56, 2.56, 2.57, 2.86]}, "next_atom_beyond_those_A": 3.36, "Voronoi_volume_A3": 11.3}, "nearest_atom_to_that_site_now_A": 2.28, "Al_to_that_A": 4.57, "over_the_lowest_form_eV": {"r²SCAN": 0.0}}, {"form": "B", "Al": {"height_A": 2.98, "neighbours_A": {"Cu": [2.53, 2.54, 2.6, 2.63, 2.65, 2.65, 2.66, 2.66, 2.67, 2.68, 2.69, 2.77, 2.81]}, "next_atom_beyond_those_A": 3.66, "Voronoi_volume_A3": 12.8, "from_the_nearest_Cu_site_A": 0.03, "Bader_charge_e": 1.46}, "emptiest_Cu_site_before_it_was_emptied": {"height_A": 3.09, "neighbours_A": {"Cu": [2.41, 2.48, 2.48, 2.48, 2.49, 2.49, 2.49, 2.52, 2.52, 2.53, 2.53]}, "next_atom_beyond_those_A": 3.35, "Voronoi_volume_A3": 11.5}, "nearest_atom_to_that_site_now_A": 2.28, "Al_to_that_A": 4.46, "over_the_lowest_form_eV": {"r²SCAN": 0.02}}, {"form": "C", "Al": {"height_A": 0.97, "neighbours_A": {"Cu": [2.46, 2.48, 2.48, 2.54, 2.54, 2.57, 2.58, 2.7, 2.7, 2.73, 2.74]}, "next_atom_beyond_those_A": 3.47, "Voronoi_volume_A3": 13.1, "from_the_nearest_Cu_site_A": 0.11, "Bader_charge_e": 1.6}, "emptiest_Cu_site_before_it_was_emptied": {"height_A": 0.72, "neighbours_A": {"Cu": [2.41, 2.41, 2.43, 2.43, 2.53, 2.53, 2.53, 2.53, 2.56, 2.56, 2.57, 2.86]}, "next_atom_beyond_those_A": 3.36, "Voronoi_volume_A3": 11.3}, "nearest_atom_to_that_site_now_A": 2.29, "Al_to_that_A": 2.47, "over_the_lowest_form_eV": {"r²SCAN": 0.02}}, {"form": "D", "Al": {"height_A": 1.43, "neighbours_A": {"Cu": [2.44, 2.45, 2.45, 2.51, 2.51, 2.53, 2.54, 2.54, 2.56, 2.56]}, "next_atom_beyond_those_A": 3.44, "Voronoi_volume_A3": 12.7, "from_the_nearest_Cu_site_A": 0.09, "Bader_charge_e": 1.74}, "emptiest_Cu_site_before_it_was_emptied": {"height_A": 3.09, "neighbours_A": {"Cu": [2.41, 2.48, 2.48, 2.48, 2.49, 2.49, 2.49, 2.52, 2.52, 2.53, 2.53]}, "next_atom_beyond_those_A": 3.35, "Voronoi_volume_A3": 11.5}, "nearest_atom_to_that_site_now_A": 2.34, "Al_to_that_A": 2.4, "over_the_lowest_form_eV": {"r²SCAN": 0.18}}, {"form": "E", "Al": {"height_A": 3.01, "neighbours_A": {"Cu": [2.4, 2.47, 2.47, 2.5, 2.54, 2.54, 2.55, 2.55, 2.55, 2.55]}, "next_atom_beyond_those_A": 3.44, "Voronoi_volume_A3": 12.9, "from_the_nearest_Cu_site_A": 0.11, "Bader_charge_e": 1.74}, "emptiest_Cu_site_before_it_was_emptied": {"height_A": 1.4, "neighbours_A": {"Cu": [2.47, 2.47, 2.47, 2.48, 2.48, 2.48, 2.49, 2.49, 2.51, 2.53, 2.53]}, "next_atom_beyond_those_A": 3.36, "Voronoi_volume_A3": 11.5}, "nearest_atom_to_that_site_now_A": 2.37, "Al_to_that_A": 2.37, "over_the_lowest_form_eV": {"r²SCAN": 0.18}}, {"form": "F", "Al": {"height_A": 0.3, "neighbours_A": {"Cu": [2.46, 2.46, 2.51, 2.52, 2.53, 2.53, 2.54, 2.54, 2.56, 2.57, 2.62, 2.84]}, "next_atom_beyond_those_A": 3.63, "Voronoi_volume_A3": 11.7, "from_the_nearest_Cu_site_A": 0.02, "Bader_charge_e": 1.75}, "emptiest_Cu_site_before_it_was_emptied": {"height_A": 0.96, "neighbours_A": {"Cu": [2.41, 2.41, 2.47, 2.47, 2.49, 2.49, 2.53, 2.53, 2.59, 2.59, 2.7, 2.7]}, "next_atom_beyond_those_A": 3.22, "Voronoi_volume_A3": 11.4}, "nearest_atom_to_that_site_now_A": 2.29, "Al_to_that_A": 3.23, "over_the_lowest_form_eV": {"r²SCAN": 0.22}}, {"form": "G", "Al": {"height_A": 0.98, "neighbours_A": {"Cu": [2.47, 2.48, 2.48, 2.53, 2.54, 2.55, 2.64, 2.65, 2.71, 2.76, 2.8]}, "next_atom_beyond_those_A": 3.41, "Voronoi_volume_A3": 13.5, "from_the_nearest_Cu_site_A": 0.07, "Bader_charge_e": 1.59}, "emptiest_Cu_site_before_it_was_emptied": {"height_A": 1.01, "neighbours_A": {"Cu": [2.5, 2.5, 2.51, 2.52, 2.52, 2.53, 2.53, 2.57, 2.64, 2.64, 2.7, 2.7]}, "next_atom_beyond_those_A": 3.38, "Voronoi_volume_A3": 12.0}, "nearest_atom_to_that_site_now_A": 2.39, "Al_to_that_A": 2.46, "over_the_lowest_form_eV": {"r²SCAN": 0.25}}, {"form": "H", "Al": {"height_A": 0.41, "neighbours_A": {"Cu": [2.42, 2.47, 2.54, 2.54, 2.57, 2.57, 2.59, 2.59, 2.61, 2.76, 2.78, 3.03]}, "next_atom_beyond_those_A": 3.71, "Voronoi_volume_A3": 13.3, "from_the_nearest_Cu_site_A": 0.17, "Bader_charge_e": 1.63}, "emptiest_Cu_site_before_it_was_emptied": {"height_A": 2.03, "neighbours_A": {"Cu": [2.45, 2.45, 2.49, 2.52, 2.52, 2.53, 2.53, 2.59, 2.59, 2.59, 2.59, 2.86]}, "next_atom_beyond_those_A": 3.38, "Voronoi_volume_A3": 11.7}, "nearest_atom_to_that_site_now_A": 2.29, "Al_to_that_A": 2.29, "over_the_lowest_form_eV": {"r²SCAN": 0.26}}], "lowest_form_over_the_lowest_state_of_Al_here_eV": {"r²SCAN": 0.9, "PBEsol": 0.99, "RPBE": 0.78}, "main_hops": [{"hop": 1, "between_forms": ["G", "one that isn't listed"], "atoms_that_move_A": [["Cu", 2.36]], "Cu_at_the_top": {"height_A": 0.31, "neighbours_A": {"Cu": [2.42, 2.42, 2.44, 2.44, 2.62, 2.64, 2.69, 2.78], "Al": [2.81]}, "next_atom_beyond_those_A": 3.06, "Voronoi_volume_A3": 14.6, "Bader_charge_e": 0.03}, "top_over_the_lowest_form_eV": {"r²SCAN": 0.56}}, {"hop": 2, "between_forms": ["G", "G"], "atoms_that_move_A": [["Al", 2.4]], "Al_at_the_top": {"height_A": 0.82, "neighbours_A": {"Cu": [2.35, 2.35, 2.53, 2.56, 2.56, 2.58, 2.58, 2.59]}, "next_atom_beyond_those_A": 3.31, "Voronoi_volume_A3": 14.8, "Bader_charge_e": 1.63}, "top_over_its_two_ends_eV": {"r²SCAN": [0.32, 0.32]}, "top_over_the_lowest_form_eV": {"r²SCAN": 0.57}}, {"hop": 3, "between_forms": ["D", "E"], "atoms_that_move_A": [["Al", 2.29]], "Al_at_the_top": {"height_A": 2.34, "neighbours_A": {"Cu": [2.25, 2.37, 2.37]}, "next_atom_beyond_those_A": 2.77, "Voronoi_volume_A3": 14.8, "Bader_charge_e": 1.71}, "top_over_its_two_ends_eV": {"r²SCAN": [0.52, 0.52]}, "top_over_the_lowest_form_eV": {"r²SCAN": 0.7}}, {"hop": 4, "between_forms": ["one that isn't listed", "one that isn't listed"], "atoms_that_move_A": [["Cu", 2.37]], "Cu_at_the_top": {"height_A": 3.18, "neighbours_A": {"Cu": [2.35, 2.37, 2.38, 2.39, 2.52, 2.7, 2.73], "Al": [2.77]}, "next_atom_beyond_those_A": 2.98, "Voronoi_volume_A3": 14.0, "Bader_charge_e": 0.01}, "top_over_the_lowest_form_eV": {"r²SCAN": 0.75}}, {"hop": 5, "between_forms": ["one that isn't listed", "E"], "atoms_that_move_A": [["Cu", 2.39]], "Cu_at_the_top": {"height_A": 1.04, "neighbours_A": {"Cu": [2.33, 2.39, 2.43, 2.58, 2.7, 2.71, 2.88], "Al": [2.43]}, "next_atom_beyond_those_A": 3.05, "Voronoi_volume_A3": 14.4, "Bader_charge_e": -0.14}, "top_over_the_lowest_form_eV": {"r²SCAN": 0.76}}, {"hop": 6, "between_forms": ["H", "F"], "atoms_that_move_A": [["Cu", 2.51]], "Cu_at_the_top": {"height_A": 1.53, "neighbours_A": {"Cu": [2.33, 2.34, 2.4, 2.41, 2.62, 2.65, 2.79], "Al": [2.43]}, "next_atom_beyond_those_A": 2.93, "Voronoi_volume_A3": 13.9, "Bader_charge_e": -0.19}, "top_over_its_two_ends_eV": {"r²SCAN": [0.51, 0.54]}, "top_over_the_lowest_form_eV": {"r²SCAN": 0.77}}, {"hop": 7, "between_forms": ["one that isn't listed", "one that isn't listed"], "atoms_that_move_A": [["Cu", 2.2]], "Cu_at_the_top": {"height_A": 1.59, "neighbours_A": {"Cu": [2.28, 2.33, 2.38, 2.42, 2.68, 2.76, 2.76], "Al": [2.55]}, "next_atom_beyond_those_A": 3.09, "Voronoi_volume_A3": 13.8, "Bader_charge_e": -0.04}, "top_over_the_lowest_form_eV": {"r²SCAN": 0.77}}], "lowest_route_along_[1-10]": {"hops_in_a_repeat": 5, "repeat_A": {"[1-10]": 2.53, "[55-2]": 0.0}, "highest_hop": 2, "migration_barrier_eV": {"r²SCAN": 0.57, "PBEsol": 0.56, "RPBE": 0.46}}, "lowest_route_along_[55-2]": {"hops_in_a_repeat": 38, "repeat_A": {"[1-10]": 5.06, "[55-2]": 13.14}, "highest_hop": 7, "migration_barrier_eV": {"r²SCAN": 0.77, "PBEsol": 0.79, "RPBE": 0.62}}}, {"defect": "Al as an interstitial, or on a site beside an interstitial Cu atom", "searched": {"PET-MAD": {"starts": 194, "forms": 44, "paths": 364}, "r²SCAN": {"forms": 17, "paths": 10, "further_tops_looked_at": 17}}, "forms": [{"form": "A", "Al": {"height_A": 1.17, "neighbours_A": {"Cu": [2.49, 2.49, 2.52, 2.53, 2.53, 2.54, 2.56, 2.6, 2.76, 2.79, 3.05]}, "next_atom_beyond_those_A": 3.29, "Voronoi_volume_A3": 13.5, "from_the_nearest_Cu_site_A": 0.28, "Bader_charge_e": 1.66}, "Cu_atom_farthest_off_a_site": {"height_A": 0.17, "neighbours_A": {"Cu": [2.23, 2.24, 2.28, 2.33, 2.35, 2.37, 2.42, 2.61, 2.62]}, "next_atom_beyond_those_A": 2.94, "Voronoi_volume_A3": 10.7, "from_the_nearest_Cu_site_A": 1.41}, "Al_to_that_A": 3.89, "host_atoms_well_off_their_sites": 4, "over_the_lowest_form_eV": {"r²SCAN": 0.0}}, {"form": "B", "Al": {"height_A": 1.25, "neighbours_A": {"Cu": [2.49, 2.49, 2.54, 2.56, 2.56, 2.57, 2.59, 2.61, 2.63, 2.66, 2.71]}, "next_atom_beyond_those_A": 3.36, "Voronoi_volume_A3": 12.9, "from_the_nearest_Cu_site_A": 0.33, "Bader_charge_e": 1.58}, "Cu_atom_farthest_off_a_site": {"height_A": 0.17, "neighbours_A": {"Cu": [2.24, 2.24, 2.28, 2.32, 2.34, 2.36, 2.4, 2.61, 2.62]}, "next_atom_beyond_those_A": 2.98, "Voronoi_volume_A3": 10.6, "from_the_nearest_Cu_site_A": 1.4}, "Al_to_that_A": 4.07, "host_atoms_well_off_their_sites": 4, "over_the_lowest_form_eV": {"r²SCAN": 0.04}}, {"form": "C", "Al": {"height_A": 1.99, "neighbours_A": {"Cu": [2.52, 2.52, 2.54, 2.54, 2.54, 2.6, 2.6, 2.65, 2.66, 2.66, 2.69, 2.69, 2.93]}, "next_atom_beyond_those_A": 3.56, "Voronoi_volume_A3": 12.3, "from_the_nearest_Cu_site_A": 0.05, "Bader_charge_e": 1.61}, "Cu_atom_farthest_off_a_site": {"height_A": 0.15, "neighbours_A": {"Cu": [2.23, 2.24, 2.27, 2.33, 2.35, 2.36, 2.39, 2.58, 2.62]}, "next_atom_beyond_those_A": 3.01, "Voronoi_volume_A3": 10.6, "from_the_nearest_Cu_site_A": 1.39}, "Al_to_that_A": 4.36, "host_atoms_well_off_their_sites": 4, "over_the_lowest_form_eV": {"r²SCAN": 0.04}}, {"form": "D", "Al": {"height_A": 1.4, "neighbours_A": {"Cu": [2.33, 2.44, 2.44, 2.47, 2.51, 2.51, 2.54, 2.57, 2.78, 2.78, 2.79, 2.81]}, "next_atom_beyond_those_A": 3.44, "Voronoi_volume_A3": 12.2, "from_the_nearest_Cu_site_A": 0.6, "Bader_charge_e": 1.78}, "Cu_atom_farthest_off_a_site": {"height_A": 0.15, "neighbours_A": {"Cu": [2.22, 2.24, 2.3, 2.31, 2.42, 2.48, 2.64, 2.66, 2.74], "Al": [2.33]}, "next_atom_beyond_those_A": 3.43, "Voronoi_volume_A3": 10.8, "from_the_nearest_Cu_site_A": 1.36}, "Al_to_that_A": 2.33, "host_atoms_well_off_their_sites": 3, "over_the_lowest_form_eV": {"r²SCAN": 0.11}}, {"form": "E", "Al": {"height_A": 2.33, "neighbours_A": {"Cu": [2.39, 2.43, 2.48, 2.49, 2.5, 2.51, 2.52, 2.53, 2.63, 2.66, 2.71, 2.93]}, "next_atom_beyond_those_A": 3.17, "Voronoi_volume_A3": 11.7, "from_the_nearest_Cu_site_A": 0.54, "Bader_charge_e": 1.77}, "Cu_atom_farthest_off_a_site": {"height_A": 0.16, "neighbours_A": {"Cu": [2.23, 2.23, 2.28, 2.31, 2.34, 2.37, 2.42, 2.6, 2.63, 2.89]}, "next_atom_beyond_those_A": 3.31, "Voronoi_volume_A3": 10.6, "from_the_nearest_Cu_site_A": 1.41}, "Al_to_that_A": 4.27, "host_atoms_well_off_their_sites": 3, "over_the_lowest_form_eV": {"r²SCAN": 0.14}}, {"form": "F", "Al": {"height_A": 0.18, "neighbours_A": {"Cu": [2.24, 2.26, 2.34, 2.34, 2.34, 2.44, 2.48, 2.6, 2.62, 2.8]}, "next_atom_beyond_those_A": 3.42, "Voronoi_volume_A3": 11.0, "from_the_nearest_Cu_site_A": 1.38, "Bader_charge_e": 1.84}, "host_atoms_well_off_their_sites": 2, "over_the_lowest_form_eV": {"r²SCAN": 0.34}}, {"form": "G", "Al": {"height_A": 0.22, "neighbours_A": {"Cu": [2.23, 2.29, 2.33, 2.33, 2.41, 2.53, 2.53, 2.58, 2.64, 2.7]}, "next_atom_beyond_those_A": 3.21, "Voronoi_volume_A3": 11.4, "from_the_nearest_Cu_site_A": 1.27, "Bader_charge_e": 1.85}, "host_atoms_well_off_their_sites": 2, "over_the_lowest_form_eV": {"r²SCAN": 0.35}}], "lowest_form_over_the_lowest_state_of_Al_here_eV": {"r²SCAN": 1.47, "PBEsol": 1.53, "RPBE": 1.27}, "main_hops": [{"hop": 1, "between_forms": ["G", "F"], "atoms_that_move_A": [["Al", 0.86]], "Al_at_the_top": {"height_A": 0.22, "neighbours_A": {"Cu": [2.23, 2.29, 2.33, 2.33, 2.41, 2.53, 2.53, 2.58, 2.64, 2.7]}, "next_atom_beyond_those_A": 3.21, "Voronoi_volume_A3": 11.4, "Bader_charge_e": 1.85}, "top": "Its higher end, as no barrier was found between the two.", "top_over_its_two_ends_eV": {"r²SCAN": [0.0, 0.0]}, "top_over_the_lowest_form_eV": {"r²SCAN": 0.35}}, {"hop": 2, "between_forms": ["G", "F"], "atoms_that_move_A": [["Al", 3.38]], "Al_at_the_top": {"height_A": 0.38, "neighbours_A": {"Cu": [2.19, 2.28, 2.34, 2.45, 2.45, 2.66, 2.67]}, "next_atom_beyond_those_A": 2.83, "Voronoi_volume_A3": 12.1, "Bader_charge_e": 1.85}, "top_over_its_two_ends_eV": {"r²SCAN": [0.09, 0.09]}, "top_over_the_lowest_form_eV": {"r²SCAN": 0.44}}, {"hop": 3, "between_forms": ["one that isn't listed", "one that isn't listed"], "atoms_that_move_A": [["Cu", 2.56], ["Cu", 1.84], ["Al", 1.81]], "Al_at_the_top": {"height_A": 0.63, "neighbours_A": {"Cu": [2.36, 2.39, 2.43, 2.44, 2.49, 2.5, 2.53, 2.59, 2.62, 2.63, 2.71, 2.73]}, "next_atom_beyond_those_A": 3.33, "Voronoi_volume_A3": 11.4, "Bader_charge_e": 1.84}, "top_over_the_lowest_form_eV": {"r²SCAN": 0.87}}, {"hop": 4, "between_forms": ["E", "D"], "atoms_that_move_A": [["Al", 2.51], ["Cu", 2.0], ["Cu", 1.99], ["Cu", 1.38], ["Cu", 0.91], ["Cu", 0.83]], "Al_at_the_top": {"height_A": 2.01, "neighbours_A": {"Cu": [2.22, 2.24, 2.3, 2.35, 2.37, 2.46, 2.65, 2.7]}, "next_atom_beyond_those_A": 2.97, "Voronoi_volume_A3": 11.5, "Bader_charge_e": 1.8}, "top_over_its_two_ends_eV": {"r²SCAN": [0.83, 0.86]}, "top_over_the_lowest_form_eV": {"r²SCAN": 0.97}}], "lowest_route_along_[1-10]": {"hops_in_a_repeat": 2, "repeat_A": {"[1-10]": 2.53, "[55-2]": 0.0}, "highest_hop": 2, "migration_barrier_eV": {"r²SCAN": 0.44, "PBEsol": 0.44, "RPBE": 0.35}}, "lowest_route_along_[55-2]": {"hops_in_a_repeat": 12, "repeat_A": {"[1-10]": 5.06, "[55-2]": 13.14}, "highest_hop": 4, "migration_barrier_eV": {"r²SCAN": 0.97, "PBEsol": 0.98, "RPBE": 0.78}}}], "result": {"in the perfect crystal": {"carried_in_r²SCAN_by": "Al in place of Cu, with one Cu vacancy", "activation_energy_eV": {"r²SCAN": 1.88, "PBEsol": 1.98, "RPBE": 1.63}}, "along [1-10]": {"carried_in_r²SCAN_by": "Al in place of Cu, with one Cu vacancy", "activation_energy_eV": {"r²SCAN": 1.47, "PBEsol": 1.55, "RPBE": 1.24}}, "along [55-2]": {"carried_in_r²SCAN_by": "Al in place of Cu, with one Cu vacancy", "activation_energy_eV": {"r²SCAN": 1.67, "PBEsol": 1.77, "RPBE": 1.4}}, "segregation_energy_eV_negative_if_bound": {"r²SCAN": -0.12, "PBEsol": -0.13, "RPBE": -0.05}, "easiest_top_over_the_lowest_state_in_the_perfect_crystal_eV": {"r²SCAN": 1.36, "PBEsol": 1.41, "RPBE": 1.19}, "easiest_direction_less_the_perfect_crystal_eV": {"r²SCAN": -0.41, "PBEsol": -0.43, "RPBE": -0.39}, "agreement": "The methods agree on the sign. In r²SCAN, PBEsol and RPBE the activation energy is lower along the boundary. They span 0.04 eV, or 9% of the largest.", "with_the_segregation_energy_counted": {"about": "That difference plus the segregation energy is the change in the activation energy of the flux of Al, while it's dilute and in equilibrium with the perfect crystal. A strongly bound one soon fills its sites, and then gains less.", "easiest_direction_less_the_perfect_crystal_eV": {"r²SCAN": -0.53, "PBEsol": -0.57, "RPBE": -0.45}, "agreement": "The methods agree on the sign. In r²SCAN, PBEsol and RPBE that flux has a lower activation energy along the boundary. They span 0.12 eV, or 21% of the largest."}, "log10_rates": {"about": "The common logarithm of (kT/h) exp(−E/kT), per second, with that activation energy as E. The prefactor is assumed, and entropies and correlation are left out, so it may be off by a few powers of ten.", "at_100_C": {"easiest direction": {"r²SCAN": -7.0, "PBEsol": -8.0, "RPBE": -3.9, "spread": 4.1}, "perfect crystal": {"r²SCAN": -12.5, "PBEsol": -13.9, "RPBE": -9.1, "spread": 4.8}}, "at_400_C": {"easiest direction": {"r²SCAN": 2.1, "PBEsol": 1.5, "RPBE": 3.9, "spread": 2.4}, "perfect crystal": {"r²SCAN": -0.9, "PBEsol": -1.7, "RPBE": 0.9, "spread": 2.6}}}}, "structures": {"of": "Al in place of Cu, with one Cu vacancy, at the boundary, relaxed in r²SCAN", "cell_A": [[7.5851, 0.0, 0.0], [0.0, 13.1378, 0.0], [0.0, 0.0, 24.9664]], "boundary_at_z_A": 12.48, "symbols": "Cu Cu Cu Cu Cu Cu Cu Cu Cu Cu Cu Cu Cu Cu Cu Cu Cu Cu Cu Cu Cu Cu Cu Cu Cu Cu Cu Cu Cu Cu Cu Cu Cu Cu Cu Cu Cu Cu Cu Cu Cu Cu Cu Cu Cu Cu Cu Cu Cu Cu Cu Cu Cu Cu Cu Cu Cu Cu Cu Cu Cu Cu Cu Cu Cu Cu Cu Cu Cu Cu Cu Cu Cu Cu Cu Cu Cu Cu Cu Cu Cu Cu Cu Cu Cu Cu Cu Cu Cu Cu Cu Cu Cu Cu Cu Cu Cu Cu Cu Cu Cu Cu Cu Cu Cu Cu Cu Cu Cu Cu Cu Cu Cu Cu Cu Cu Cu Cu Cu Cu Cu Cu Cu Cu Cu Cu Cu Cu Cu Cu Cu Cu Cu Cu Cu Cu Cu Cu Cu Cu Cu Cu Cu Cu Cu Cu Cu Cu Cu Cu Cu Cu Cu Cu Cu Cu Cu Cu Cu Cu Cu Cu Cu Cu Cu Cu Cu Cu Cu Cu Cu Cu Cu Cu Cu Cu Cu Cu Cu Cu Cu Cu Cu Cu Cu Cu Cu Cu Cu Cu Cu Cu Cu Cu Cu Cu Cu Cu Cu Cu Cu Cu Cu Cu Cu Cu Cu Cu Cu Cu Cu Cu Cu Cu Al", "lowest_form_A": [[0.0, 7.56, 0.28], [1.26, 2.94, 0.72], [0.0, 10.71, 0.96], [1.26, 5.5, 1.0], [1.26, 12.79, 1.4], [1.26, 6.22, 23.57], [1.26, 12.07, 23.96], [0.0, 4.14, 24.01], [1.26, 9.51, 24.25], [0.0, 0.99, 24.68], [2.53, 7.56, 0.28], [3.79, 2.94, 0.72], [2.53, 10.71, 0.96], [3.79, 5.5, 1.0], [3.79, 12.79, 1.4], [3.79, 6.22, 23.57], [3.79, 12.07, 23.96], [2.53, 4.14, 24.01], [3.79, 9.51, 24.25], [2.53, 0.99, 24.68], [5.06, 7.56, 0.28], [6.32, 2.94, 0.72], [5.06, 10.71, 0.96], [6.32, 5.5, 1.0], [6.32, 12.79, 1.4], [6.32, 6.22, 23.57], [6.32, 12.07, 23.96], [5.06, 4.14, 24.01], [6.32, 9.51, 24.25], [5.06, 0.99, 24.68], [1.26, 8.71, 2.04], [0.0, 1.58, 2.29], [-0.0, 4.08, 2.64], [-0.0, 6.67, 3.02], [1.26, 10.96, 3.09], [1.27, 0.11, 3.82], [-0.0, 9.13, 4.18], [1.26, 2.53, 4.23], [1.26, 4.97, 4.61], [-0.0, 11.6, 5.16], [1.26, 7.33, 5.25], [-0.0, 0.88, 5.81], [1.26, 9.84, 6.26], [-0.01, 3.26, 6.24], [-0.01, 5.65, 6.67], [1.27, 12.33, 7.25], [-0.01, 8.06, 7.35], [1.26, 1.56, 7.88], [1.25, 4.0, 8.24], [-0.01, 10.52, 8.35], [1.25, 6.4, 8.69], [1.25, 8.68, 9.43], [0.0, 2.47, 9.85], [0.02, 4.91, 10.23], [1.26, 10.91, 10.51], [1.25, 6.85, 11.12], [1.26, 1.14, 11.5], [-0.02, 8.91, 11.58], [-0.01, 12.18, 12.21], [0.01, 5.44, 12.74], [1.25, 10.19, 13.19], [0.02, 2.58, 13.39], [1.25, 7.55, 13.52], [1.25, 0.45, 13.86], [1.25, 4.53, 14.63], [-0.02, 11.6, 14.73], [-0.01, 9.07, 15.1], [-0.02, 6.52, 15.56], [1.25, 2.23, 15.55], [1.25, 13.06, 16.27], [-0.02, 4.02, 16.72], [1.25, 10.64, 16.69], [1.25, 8.22, 17.1], [-0.01, 1.54, 17.64], [1.26, 5.84, 17.74], [-0.01, 12.27, 18.28], [1.26, 3.28, 18.76], [-0.01, 9.89, 18.71], [-0.0, 7.5, 19.16], [1.25, 0.78, 19.72], [-0.0, 5.07, 19.8], [1.26, 11.56, 20.35], [1.26, 9.13, 20.72], [-0.0, 2.57, 20.81], [1.27, 6.71, 21.15], [1.27, 4.41, 21.88], [-0.0, 0.11, 21.96], [-0.0, 10.66, 22.33], [0.0, 8.17, 22.67], [1.26, 2.15, 22.94], [3.79, 8.71, 2.04], [2.53, 1.59, 2.29], [2.53, 4.08, 2.64], [2.52, 6.67, 3.02], [3.79, 10.96, 3.09], [3.79, 0.11, 3.82], [2.52, 9.13, 4.18], [3.79, 2.53, 4.24], [3.79, 4.97, 4.61], [2.53, 11.6, 5.16], [3.79, 7.32, 5.26], [2.52, 0.87, 5.81], [3.79, 9.83, 6.26], [2.52, 3.26, 6.24], [2.52, 5.65, 6.67], [3.79, 12.33, 7.25], [2.52, 8.06, 7.35], [3.78, 1.55, 7.87], [3.77, 4.0, 8.25], [2.52, 10.53, 8.35], [3.76, 6.4, 8.68], [3.78, 8.69, 9.44], [2.53, 12.98, 9.51], [2.51, 2.45, 9.83], [2.47, 4.9, 10.23], [3.78, 10.92, 10.52], [3.76, 6.84, 11.11], [3.78, 1.08, 11.48], [2.51, 8.91, 11.58], [3.78, 3.58, 11.7], [2.52, 12.18, 12.21], [2.49, 5.44, 12.74], [3.78, 10.19, 13.19], [2.47, 2.59, 13.4], [3.77, 7.56, 13.52], [3.77, 0.45, 13.86], [3.77, 4.5, 14.59], [2.51, 11.6, 14.73], [2.51, 9.07, 15.1], [2.52, 6.52, 15.56], [3.76, 2.22, 15.56], [3.77, 13.05, 16.27], [2.52, 4.02, 16.72], [3.78, 10.64, 16.69], [3.78, 8.21, 17.09], [2.51, 1.54, 17.64], [3.79, 5.84, 17.74], [2.52, 12.27, 18.28], [3.79, 3.28, 18.76], [2.52, 9.89, 18.71], [2.52, 7.5, 19.16], [3.78, 0.78, 19.72], [2.53, 5.07, 19.8], [3.79, 11.56, 20.35], [3.79, 9.13, 20.72], [2.53, 2.57, 20.81], [3.8, 6.71, 21.15], [3.79, 4.41, 21.88], [2.52, 0.11, 21.96], [2.53, 10.66, 22.33], [2.53, 8.17, 22.67], [3.79, 2.15, 22.94], [6.32, 8.71, 2.04], [5.06, 1.59, 2.29], [5.06, 4.08, 2.63], [5.05, 6.67, 3.01], [6.32, 10.96, 3.09], [6.32, 0.11, 3.82], [5.05, 9.13, 4.18], [6.32, 2.53, 4.24], [6.31, 4.97, 4.61], [5.06, 11.6, 5.16], [6.31, 7.33, 5.26], [5.05, 0.87, 5.81], [6.31, 9.83, 6.26], [5.05, 3.26, 6.25], [5.05, 5.65, 6.68], [6.31, 12.33, 7.25], [5.04, 8.06, 7.35], [6.31, 1.56, 7.87], [6.32, 4.0, 8.25], [5.04, 10.53, 8.35], [6.32, 6.4, 8.68], [6.3, 8.69, 9.44], [5.04, 12.97, 9.5], [5.04, 2.44, 9.82], [5.04, 4.95, 10.17], [6.3, 10.92, 10.52], [6.32, 6.84, 11.11], [6.31, 1.09, 11.48], [5.04, 8.9, 11.58], [6.3, 3.59, 11.7], [5.04, 12.18, 12.22], [5.04, 5.49, 12.76], [6.3, 10.19, 13.18], [5.04, 2.54, 13.46], [6.31, 7.57, 13.52], [6.32, 0.44, 13.86], [6.31, 4.5, 14.59], [5.04, 11.6, 14.73], [5.04, 9.07, 15.1], [5.04, 6.51, 15.54], [6.32, 2.22, 15.56], [6.3, 13.05, 16.27], [5.04, 4.02, 16.7], [6.31, 10.64, 16.69], [6.31, 8.21, 17.09], [5.04, 1.54, 17.63], [6.31, 5.84, 17.74], [5.05, 12.27, 18.28], [6.31, 3.28, 18.76], [5.05, 9.89, 18.71], [5.05, 7.5, 19.16], [6.31, 0.78, 19.72], [5.06, 5.07, 19.8], [6.32, 11.56, 20.35], [6.32, 9.13, 20.72], [5.05, 2.57, 20.82], [6.32, 6.71, 21.15], [6.32, 4.41, 21.88], [5.05, 0.12, 21.96], [5.06, 10.66, 22.33], [5.06, 8.17, 22.67], [6.32, 2.15, 22.94], [-0.0, 12.98, 9.52]], "top_of_the_easiest_route_A": [[0.0, 7.56, 0.28], [1.26, 2.94, 0.72], [0.0, 10.71, 0.96], [1.26, 5.5, 1.0], [1.26, 12.79, 1.4], [1.26, 6.22, 23.57], [1.26, 12.07, 23.96], [0.0, 4.14, 24.01], [1.26, 9.51, 24.25], [0.0, 0.99, 24.68], [2.53, 7.56, 0.28], [3.79, 2.94, 0.72], [2.53, 10.71, 0.96], [3.79, 5.5, 1.0], [3.79, 12.79, 1.4], [3.79, 6.22, 23.57], [3.79, 12.07, 23.96], [2.53, 4.14, 24.01], [3.79, 9.51, 24.25], [2.53, 0.99, 24.68], [5.06, 7.56, 0.28], [6.32, 2.94, 0.72], [5.06, 10.71, 0.96], [6.32, 5.5, 1.0], [6.32, 12.79, 1.4], [6.32, 6.22, 23.57], [6.32, 12.07, 23.96], [5.06, 4.14, 24.01], [6.32, 9.51, 24.25], [5.06, 0.99, 24.68], [1.26, 8.71, 2.04], [0.0, 1.58, 2.28], [-0.0, 4.08, 2.63], [-0.01, 6.67, 3.02], [1.26, 10.95, 3.08], [1.27, 0.1, 3.81], [-0.01, 9.12, 4.18], [1.26, 2.52, 4.23], [1.25, 4.96, 4.61], [-0.0, 11.58, 5.15], [1.25, 7.32, 5.26], [-0.01, 0.86, 5.79], [1.25, 9.82, 6.26], [-0.02, 3.25, 6.22], [-0.02, 5.64, 6.68], [1.25, 12.31, 7.23], [-0.02, 8.06, 7.35], [1.24, 1.54, 7.82], [1.23, 4.0, 8.21], [-0.02, 10.52, 8.35], [1.24, 6.4, 8.68], [1.24, 8.68, 9.45], [-0.02, 12.95, 9.46], [-0.0, 2.37, 9.8], [-0.02, 4.91, 10.18], [1.24, 10.92, 10.5], [1.24, 6.84, 11.13], [-0.03, 8.9, 11.59], [1.24, 3.44, 11.66], [0.0, 12.22, 12.2], [-0.02, 5.41, 12.74], [1.22, 10.16, 13.21], [-0.04, 2.71, 13.57], [1.25, 7.53, 13.54], [1.25, 0.55, 13.8], [1.24, 4.65, 14.72], [-0.03, 11.66, 14.7], [-0.03, 9.11, 15.1], [-0.02, 6.62, 15.62], [1.23, 2.27, 15.64], [1.23, 13.09, 16.25], [-0.02, 4.06, 16.79], [1.24, 10.69, 16.68], [1.25, 8.28, 17.12], [-0.03, 1.55, 17.68], [1.26, 5.9, 17.76], [-0.03, 12.29, 18.27], [1.25, 3.29, 18.8], [-0.01, 9.92, 18.71], [-0.0, 7.54, 19.18], [1.25, 0.78, 19.74], [-0.0, 5.09, 19.8], [1.25, 11.57, 20.35], [1.26, 9.14, 20.73], [-0.01, 2.57, 20.84], [1.27, 6.72, 21.15], [1.26, 4.42, 21.88], [-0.01, 0.12, 21.98], [-0.0, 10.67, 22.33], [0.01, 8.17, 22.68], [1.26, 2.16, 22.95], [3.79, 8.71, 2.04], [2.53, 1.58, 2.28], [2.52, 4.08, 2.63], [2.52, 6.67, 3.02], [3.79, 10.95, 3.08], [3.8, 0.1, 3.81], [2.52, 9.12, 4.18], [3.79, 2.52, 4.23], [3.78, 4.96, 4.61], [2.52, 11.59, 5.15], [3.78, 7.32, 5.26], [2.52, 0.86, 5.79], [3.78, 9.82, 6.26], [2.52, 3.26, 6.23], [2.51, 5.65, 6.68], [3.79, 12.31, 7.23], [2.51, 8.06, 7.35], [3.79, 1.54, 7.82], [3.78, 4.0, 8.21], [2.51, 10.52, 8.35], [3.77, 6.4, 8.68], [3.77, 8.68, 9.44], [2.51, 12.96, 9.46], [2.51, 2.46, 9.68], [2.5, 4.92, 10.18], [3.78, 10.92, 10.5], [3.76, 6.84, 11.13], [2.5, 8.91, 11.59], [3.76, 3.44, 11.66], [2.51, 12.06, 12.26], [2.51, 5.41, 12.75], [3.78, 10.16, 13.21], [2.5, 2.78, 13.63], [3.78, 7.53, 13.54], [3.76, 0.55, 13.8], [3.78, 4.65, 14.72], [2.49, 11.64, 14.72], [2.51, 9.1, 15.11], [2.52, 6.61, 15.62], [3.78, 2.27, 15.64], [3.76, 13.09, 16.25], [2.51, 4.05, 16.78], [3.77, 10.69, 16.67], [3.78, 8.28, 17.12], [2.5, 1.55, 17.67], [3.79, 5.9, 17.76], [2.5, 12.29, 18.27], [3.78, 3.29, 18.8], [2.52, 9.92, 18.71], [2.53, 7.54, 19.17], [3.77, 0.78, 19.74], [2.53, 5.09, 19.8], [3.78, 11.57, 20.35], [3.79, 9.14, 20.73], [2.52, 2.57, 20.84], [3.8, 6.72, 21.15], [3.79, 4.42, 21.88], [2.52, 0.12, 21.97], [2.52, 10.67, 22.33], [2.53, 8.17, 22.68], [3.79, 2.16, 22.95], [6.32, 8.7, 2.04], [5.06, 1.58, 2.28], [5.05, 4.08, 2.63], [5.05, 6.67, 3.02], [6.32, 10.95, 3.08], [6.32, 0.1, 3.8], [5.05, 9.12, 4.18], [6.32, 2.52, 4.22], [6.31, 4.96, 4.6], [5.05, 11.58, 5.15], [6.3, 7.32, 5.26], [5.06, 0.86, 5.79], [6.31, 9.83, 6.26], [5.05, 3.25, 6.22], [5.04, 5.64, 6.67], [6.31, 12.31, 7.22], [5.04, 8.06, 7.35], [6.3, 1.53, 7.85], [6.3, 3.98, 8.24], [5.04, 10.52, 8.35], [6.29, 6.39, 8.69], [6.3, 8.69, 9.45], [5.05, 12.95, 9.46], [5.02, 2.37, 9.8], [5.02, 4.9, 10.18], [6.3, 10.94, 10.53], [6.3, 6.82, 11.12], [6.31, 1.04, 11.43], [5.03, 8.9, 11.59], [6.29, 3.49, 11.67], [5.01, 12.23, 12.19], [5.03, 5.41, 12.75], [6.29, 10.22, 13.18], [5.04, 2.71, 13.57], [6.3, 7.54, 13.53], [6.3, 0.53, 13.84], [6.3, 4.64, 14.71], [5.02, 11.66, 14.69], [5.04, 9.11, 15.1], [5.05, 6.62, 15.62], [6.3, 2.27, 15.64], [6.28, 13.09, 16.26], [5.04, 4.06, 16.79], [6.3, 10.69, 16.67], [6.31, 8.28, 17.13], [5.03, 1.55, 17.68], [6.32, 5.9, 17.76], [5.03, 12.29, 18.27], [6.31, 3.29, 18.8], [5.04, 9.92, 18.71], [5.06, 7.54, 19.18], [6.3, 0.78, 19.75], [5.06, 5.09, 19.8], [6.31, 11.57, 20.36], [6.32, 9.14, 20.73], [5.05, 2.57, 20.84], [6.33, 6.72, 21.15], [6.32, 4.42, 21.88], [5.05, 0.12, 21.98], [5.05, 10.67, 22.33], [5.06, 8.17, 22.68], [6.32, 2.16, 22.95], [2.5, 1.19, 11.66]]}, "notes_on_the_results": {"doubts": ["For Al as an interstitial, or on a site beside an interstitial Cu atom, at the boundary: its highest hop along [55-2] moves 6 atoms at once, by 9.6 Å in all, in a cell only 7.6 Å wide, so its barrier may depend on that width."]}, "run_times": ["search for forms and paths on the learned potential PET-MAD, 26 runs (107 to 217 atoms): 2 to 5,005 s each on 8 vCPUs (AMD EPYC, AMD EPYC 9755, Intel Xeon).", "search for forms and paths on the learned potential PET-MAD, 3 runs (215 to 217 atoms): 105 to 5,472 s each on 16 vCPUs (AMD EPYC, AMD EPYC 9755, Intel Xeon).", "r²SCAN relaxations of forms, paths and saddles in the DFT code, 88 runs (215 to 217 atoms): 146 to 4,403 s each on 16 vCPUs (AMD EPYC, AMD EPYC 9755, Intel Xeon, Intel Xeon 6975P-C, Intel Xeon Platinum 8259CL, Intel Xeon Platinum 8488C).", "r²SCAN single point, with a search for lower electronic states, in the DFT code, 29 runs (107 to 217 atoms): 43 to 92 s each on one H100.", "PBEsol stresses of the perfect crystal, for its lattice, in the DFT code (1 atoms): 4 s on 16 vCPUs (AMD EPYC).", "PBEsol single point, with a search for lower electronic states, in the DFT code, 11 runs (215 to 217 atoms): 27 to 41 s each on one H100.", "RPBE stresses of the perfect crystal, for its lattice, in the DFT code (1 atoms): 5 s on 16 vCPUs (AMD EPYC).", "RPBE single point, with a search for lower electronic states, in the DFT code, 11 runs (215 to 217 atoms): 29 to 41 s each on one H100.", "r²SCAN relaxations of forms, paths and saddles in the DFT code, 9 runs (217 atoms): 11 to 62 s each on one H100.", "force constants on the learned potential PET-MAD, from which DFT's optimiser starts, 8 runs (217 atoms): 94 to 129 s each on 8 vCPUs (AMD EPYC 9755).", "r²SCAN single point, with a search for lower electronic states, in the DFT code, 5 runs (107 to 216 atoms): 30 to 52 s each on one H200.", "PBEsol single point, with a search for lower electronic states, in the DFT code (216 atoms): 29 s on one H200.", "RPBE single point, with a search for lower electronic states, in the DFT code (216 atoms): 28 s on one H200.", "r²SCAN relaxations of forms, paths and saddles in the DFT code, 8 runs (107 to 108 atoms): 97 to 443 s each on 8 vCPUs (AMD EPYC).", "PBEsol single point, with a search for lower electronic states, in the DFT code, 5 runs (107 to 108 atoms): 311 to 351 s each on 8 vCPUs (AMD EPYC).", "RPBE single point, with a search for lower electronic states, in the DFT code, 5 runs (107 to 108 atoms): 339 to 349 s each on 8 vCPUs (AMD EPYC).", "r²SCAN single point, with a search for lower electronic states, in the DFT code (108 atoms): 371 s on 16 vCPUs (AMD EPYC)."]}